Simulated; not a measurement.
{"formula": "NbPtAl", "space_group": "P6_3/mmc", "property": "relaxed structure and formation energy", "method": {"name": "r²SCAN", "program": "dft", "known_error": "On alloys and other crystals with few anions or none in our tests, it missed measured formation enthalpies by 0.05 eV per atom and volumes by 1.5% on average. Its competing phases and elements may have used any of our builds. Put on one zero, their energies agreed within 0.13 meV per atom in nine of ten, but about one magnetic run in fifty ended in another state."}, "notes": ["A learned potential took the relaxation's first steps, and DFT finished it. No distortion of lower symmetry was looked for, except any that an order of spins or orbitals brings, so the crystal may be unstable against one.", "The values with spin–orbit coupling rest on a further run, with no atom moved. All the others leave it out.", "The hull is built from a list of measured and predicted phases of these elements, in the same method. Most of those were relaxed by a learned potential and then loosely by DFT, which in a few left the potential's cell as it was.", "In our tests the cohesive energies of 22 transition metals missed by 0.4 eV per atom on average, and a compound carries its elements' errors in proportion.", "The states at the Fermi level are averaged over about 0.1 eV.", "The formation energy is relative to bcc Nb, fcc Pt and fcc Al.", "Our list of phases has no other structure of this formula, so none was compared."], "values": {"formation_energy_eV_per_atom": -0.756, "energy_above_hull_meV_per_atom": 58, "cohesive_energy_eV_per_atom": 5.99, "band_gap_eV": 0.0, "states_at_fermi_level_per_eV_per_atom": 0.61, "unenhanced_sommerfeld_coefficient_mJ_per_K2_per_mol_of_atoms": 1.44, "density_g_per_cm3": 11.04, "volume_Å3_per_atom": 15.79, "magnetic_order": "none", "formation_energy_with_spin_orbit_eV_per_atom": -0.749, "band_gap_with_spin_orbit_eV": 0.0, "states_at_fermi_level_with_spin_orbit_per_eV_per_atom": 0.65, "dimensions_of_bonding": 3, "is_polar": false, "nearest_neighbours_Å": {"Pt–Al": 2.59, "Nb–Nb": 2.73}, "neighbours": {"Nb": "2 Nb at 2.73 Å, 6 Pt at 2.92 Å and 6 Al at 2.92 Å", "Pt": "5 Al (3 at 2.59 and 2 at 2.73 Å) and 6 Nb at 2.92 Å", "Al": "5 Pt (3 at 2.59 and 2 at 2.73 Å) and 6 Nb at 2.92 Å"}, "shortest_distances_of_other_pairs_Å": {"Pt–Pt": 3.76, "Al–Al": 3.76}, "lowest_mixture_of_other_formulas": [{"formula": "Nb3Pt4Al2", "space_group": "C2/m", "share_of_atoms": 0.6, "formation_energy_eV_per_atom": -0.845, "structure_is_by_analogy": true}, {"formula": "Nb2PtAl3", "space_group": "P6_3/mmc", "share_of_atoms": 0.4, "formation_energy_eV_per_atom": -0.77, "structure_is_from": "OQMD"}], "energy_above_that_mixture_meV_per_atom": 58}, "structure": {"cell": {"a": 4.478, "c": 5.457}, "sites": [["Nb", "2a", 0, 0, 0], ["Pt", "2c", "1/3", "2/3", 0.25], ["Al", "2d", "1/3", "2/3", 0.75]], "relaxed_in": "r²SCAN", "before_relaxation": {"source": "a calculated one from the Alexandria database", "space_group": "P6_3/mmc", "cell": {"a": 4.511, "c": 5.465}, "sites": [["Nb", "2a", 0, 0, 0], ["Pt", "2c", "1/3", "2/3", 0.25], ["Al", "2d", "1/3", "2/3", 0.75]]}}, "notes_on_the_results": {"notes": ["No lower state came from starting with parallel or opposed spins."]}, "run_times": {"relaxation_and_ground_state": ["The learned potential PET-MAD, first guess at the structure, which DFT may not use (6 atoms): 13 s on 4 vCPUs (AMD EPYC).", "r²SCAN single point, 9 runs: from 6 s (6 atoms, 100 k-points, spin-polarised) to 24 s (12 atoms, 256 k-points, spin-polarised, light settings) on 4 vCPUs (AMD EPYC), summing to 91 s.", "r²SCAN single point, 3 runs (12 atoms, spin-polarised, light settings): from 10 s (224 k-points) to 17 s (256 k-points) on 16 vCPUs (AMD EPYC), summing to 37 s.", "r²SCAN relaxation, 2 runs (6 atoms): 9 s (567 k-points, 7 steps) and 13 s (1,089 k-points, 4 steps) on 4 vCPUs (AMD EPYC).", "r²SCAN single point with band energies (6 atoms, 567 k-points, bands at 201 k-points): 11 s on 4 vCPUs (AMD EPYC).", "r²SCAN single point with density of states (6 atoms, 294 k-points, 2,352-point k-mesh for the density of states): 9 s on 4 vCPUs (AMD EPYC).", "r²SCAN+SOC single point with density of states (6 atoms, 294 k-points, 2,352-point k-mesh for the density of states): 13 s on 16 vCPUs (AMD EPYC).", "Together these used 23 vCPU-minutes."]}}